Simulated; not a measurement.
{"formula": "Sr2Au3Ga6", "space_group": "P-62m", "property": "Bader charges", "method": {"name": "r²SCAN, with Bader's analysis of the density", "program": "our DFT code", "known_error": "In our tests on over 100 crystals, our DFT code's and VASP's mean charges of an element differed by 0.01 e in the median, and by about 0.3 e at most, in perchlorates, where our DFT code's match a calculation with all the electrons."}, "notes": ["Sites are numbered by element in the order of the structure's list, and are given only where an element's atoms differ by 0.05 e or more.", "A Bader charge is not an oxidation state: in a salt it's usually smaller, and in an alloy it also counts how the atoms share the space.", "Our own script averages the atoms' charges, and gives any maximum of the density on a bond between two like atoms of a non-metal or metalloid to those atoms.", "Electrons between the atoms, as in an electride, count as an atom's unless the density has a maximum there.", "The values leave out spin–orbit coupling."], "values": {"mean_charges_e": {"Sr": 1.43, "Au": -1.23, "Ga": 0.14}, "charges_of_unlike_sites_e": {"Ga1": 0.07, "Ga2": 0.21}, "mean_basin_volumes_Å3": {"Sr": 18.7, "Au": 28.0, "Ga": 18.9}}, "structure": {"cell": {"a": 7.919, "c": 4.321}, "sites": [["Sr", "2c", "1/3", "2/3", 0], ["Au", "3g", 0.3665, 0, 0.5], ["Ga", "3f", 0.1871, 0, 0], ["Ga", "3g", 0.694, 0, 0.5]], "relaxed_in": "r²SCAN", "starting_structure": "a calculated one from the Alexandria database"}, "ground_state": {"method": "r²SCAN", "program": "our DFT code", "energy_above_hull_meV_per_atom": 33, "magnetic_order": "none"}, "run_times": {"this_property": ["Our DFT code, r²SCAN single point with Bader charges (11 atoms, 539 k-points): 56 s on 4 vCPUs (AMD EPYC)."]}}